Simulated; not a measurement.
{"formula": "Ca3CoC4", "space_group": "C2/m", "property": "Bader charges", "method": {"name": "r²SCAN, with Bader's analysis of the density", "program": "our DFT code", "known_error": "In our tests on over 100 crystals, our DFT code's and VASP's mean charges of an element differed by 0.01 e in the median, and by about 0.3 e at most, in perchlorates, where our DFT code's match a calculation with all the electrons."}, "notes": ["Sites are numbered by element in the order of the structure's list, and are given only where an element's atoms differ by 0.05 e or more.", "A Bader charge is not an oxidation state: in a salt it's usually smaller, and in an alloy it also counts how the atoms share the space.", "Our own script averages the atoms' charges, and gives any maximum of the density on a bond between two like atoms of a non-metal or metalloid to those atoms.", "Electrons between the atoms, as in an electride, count as an atom's unless the density has a maximum there.", "The remaining notes are on the crystal's structure and ground state.", "r²SCAN puts the magnetic metals Cr, Fe and Co too low in energy beside many of their compounds, so one that has been made can seem unstable, most of all where that element is among its competing phases.", "r²SCAN can give a metal moments that are too large, or that the real one lacks, and can choose the wrong order."], "values": {"mean_charges_e": {"Ca": 1.42, "Co": -0.31, "C": -0.99}, "charges_of_unlike_sites_e": {"Ca1": 1.38, "Ca2": 1.44, "C1": -0.95, "C2": -1.02}, "mean_basin_volumes_Å3": {"Ca": 13.4, "Co": 18.4, "C": 16.0}}, "structure": {"cell": {"a": 15.151, "b": 3.585, "c": 4.651, "beta": 103.85}, "sites": [["Ca", "2a", 0, 0, 0], ["Ca", "4i", 0.1704, 0, 0.7094], ["Co", "2d", 0, 0.5, 0.5], ["C", "4i", 0.3438, 0, 0.8262], ["C", "4i", 0.4051, 0, 0.6716]], "relaxed_in": "r²SCAN", "starting_structure": "a calculated one from the Alexandria database"}, "ground_state": {"method": "r²SCAN", "program": "our DFT code", "energy_above_hull_meV_per_atom": 84, "magnetic_order": "antiferromagnetic"}, "run_times": {"this_property": ["Our DFT code, r²SCAN single point with Bader charges (16 atoms, 432 k-points, spin-polarised): 51 s on 16 vCPUs (Intel Xeon)."]}}